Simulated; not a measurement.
{"formula": "MgIn2(BO3)2", "space_group": "P-1", "property": "refractive index and optical absorption", "method": {"name": "r²SCAN by independent particles, moved to HSE06's gap, without excitons, local fields, phonons or spin–orbit coupling", "program": "dft", "known_error": "In our tests on 54 crystals with direct gaps over 1.2 eV, it missed the refractive index measured below the gap by 3% on average, while Abbe numbers were about a quarter too high, and absorption near the edge was often only half the measured."}, "notes": ["Local fields, which are strong in a molecule or a molecular ion, would lower the index most along its bonds, and can halve the birefringence.", "The onsets share the error of HSE06's gap. In our tests on 31 oxides and halides of Zn, Cd, Ga, In, Ge, Sn or Sb, HSE06's gap was nearly always narrower than the measured one, by 0.55 eV on average.", "Coordinates of k are in the reciprocal axes of the conventional cell.", "The remaining notes are on the crystal's structure and ground state.", "The gap in r²SCAN is typically 20 to 30% too narrow, by our tests."], "values": {"refractive_index_at_long_wavelengths": 1.91, "electronic_permittivity": 3.64, "refractive_index_at_589_nm": 1.96, "refractive_index_at_589_nm_by_polarisation": {"at 50° from c": 1.85, "at 21° from b": 1.94, "at 42° from a": 2.09}, "birefringence_at_long_wavelengths": 0.199, "birefringence_at_589_nm": 0.238, "abbe_number": 21, "onset_of_direct_absorption_at_1_per_μm_eV": 4.13, "onset_above_band_gap_eV": 0.67, "onset_of_direct_absorption_at_10_per_μm_eV": 4.2, "direct_absorption_at_589_nm_per_μm": 0, "efficiency_of_an_ideal_solar_cell_0.5_μm_thick_by_direct_absorption_percent": 0.0}, "structure": {"cell": {"a": 5.047, "b": 5.239, "c": 6.018, "alpha": 65.94, "beta": 75.77, "gamma": 65.25}, "sites": [["Mg", "1a", 0, 0, 0], ["In", "2i", 0.2614, 0.6489, 0.6077], ["B", "2i", 0.2914, 0.2612, 0.216], ["O", "2i", 0.0895, 0.5386, 0.2183], ["O", "2i", 0.1544, 0.0554, 0.2628], ["O", "2i", 0.4127, 0.8261, 0.807]], "relaxed_in": "r²SCAN", "starting_structure": "a calculated one from the Alexandria database"}, "ground_state": {"method": "r²SCAN", "program": "dft", "energy_above_hull_meV_per_atom": 104, "magnetic_order": "none"}, "notes_on_the_results": {"notes": ["Every transition is moved up by 0.77 eV, which makes the least direct gap 4.13 eV, as in HSE06. The band gap in HSE06 is 3.46 eV, and without phonons nothing is absorbed between the two.", "The transition across r²SCAN's least direct gap, at the zone-boundary point k = (0, 0, 0.5), is allowed: its Kane energy 2|p|²/m is 1.51 eV, as a mean over polarisations.", "The polarisations' onsets lie close together: their spread, from where one reaches 1 per μm to where all do, is 0.07 eV.", "Up to 11 eV, the mean ε₂, smoothed by 0.1 eV, has peaks of 3.3 at 4.6 eV, 2.9 at 6.0 eV, 3.1 at 7.2 eV and 3.3 at 9.9 eV."]}, "run_times": {"this_property": ["HSE06 single point with band energies (11 atoms, 80 k-points, bands at 4 k-points): 13 s on 16 vCPUs (AMD EPYC).", "r²SCAN single point with independent-particle optics (11 atoms, 140 k-points, 70 bands, k·p interpolation between the k-points): 45 s on 4 vCPUs (AMD EPYC).", "r²SCAN single point with independent-particle optics (11 atoms, 140 k-points, 1 k-point for the optics, 17 empty bands): 18 s on 4 vCPUs (AMD EPYC).", "Together these used 7.7 vCPU-minutes."]}}